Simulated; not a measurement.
{"formula": "Ca2InSbO6", "space_group": "P2_1/c", "property": "Seebeck coefficient against doping and temperature", "of": {"carriers": "holes"}, "method": {"name": "Boltzmann equation at a constant relaxation time, on HSE06's bands with spin–orbit coupling", "program": "The DFT code and BoltzTraP2 26.3.1", "known_error": "In our only tests with gaps over 1 eV in r²SCAN, on three oxides and TiCoSb, whose gaps reach 2.2 eV, it fell short of all 14 measured coefficients, typically by a third. Our tests had bands that were fitted to HSE06's levels at fewer k-points."}, "notes": ["Each mass is that of one parabolic band with as many holes and the same conductivity or Seebeck coefficient.", "The values without an axis are for grains of all orientations side by side. In so low a symmetry the axes are the conductivity's principal ones, which are found anew at each doping and temperature.", "While one sign of carrier conducts, the coefficient depends on how the relaxation time changes with energy, and not on its length. The second set of values has scattering in proportion to the density of states, which in doped crystals missed measurements by more, nearly always falling short, and sometimes had the wrong sign.", "Doping only moves the Fermi level in the static crystal's bands, which is crude at 10²¹ per cm³. Phonon drag and polarons are left out, and whether the crystal can be so doped or so heated isn't calculated.", "The remaining notes are on the crystal's structure and ground state.", "The gap in r²SCAN is typically 20 to 30% too narrow, by our tests."], "caution": "Some of these results are doubtful; see the notes after them.", "values": {"net_doping_per_cm3": [1e+18, 1e+19, 1e+20, 1e+21], "seebeck_coefficient_microvolt_per_K": {"300 K": [749, 550, 354, 175], "600 K": [834, 636, 438, 243], "900 K": [873, 675, 476, 279]}, "seebeck_coefficient_with_scattering_by_density_of_states_microvolt_per_K": {"300 K": [669, 471, 275, 98], "600 K": [774, 575, 378, 186], "900 K": [828, 630, 432, 236]}, "seebeck_coefficient_by_axis_microvolt_per_K": {"best conducting": {"300 K": [739, 541, 345, 172], "600 K": [845, 647, 449, 255], "900 K": [881, 683, 484, 286]}, "second": {"300 K": [737, 539, 342, 194], "600 K": [831, 632, 434, 235], "900 K": [866, 668, 469, 272]}, "third": {"300 K": [774, 576, 380, 159], "600 K": [825, 626, 428, 234], "900 K": [869, 671, 473, 276]}}, "conductivity_over_relaxation_time_1e18_per_ohm_m_s": {"300 K": [0.0055, 0.055, 0.54, 4.8], "600 K": [0.0034, 0.034, 0.33, 3.1], "900 K": [0.0024, 0.024, 0.23, 2.2]}, "conductivity_over_relaxation_time_by_axis_1e18_per_ohm_m_s": {"best conducting": {"300 K": [0.0065, 0.064, 0.63, 5.4], "600 K": [0.0039, 0.039, 0.39, 3.7], "900 K": [0.0029, 0.029, 0.29, 2.8]}, "second": {"300 K": [0.0053, 0.053, 0.52, 4.5], "600 K": [0.0032, 0.032, 0.32, 3.0], "900 K": [0.0022, 0.022, 0.22, 2.1]}, "third": {"300 K": [0.0048, 0.048, 0.47, 4.4], "600 K": [0.0029, 0.029, 0.29, 2.7], "900 K": [0.002, 0.02, 0.2, 1.9]}}, "fermi_level_below_the_valence_band_top_eV": {"300 K": [-0.16, -0.1, -0.04, 0.03], "600 K": [-0.39, -0.27, -0.15, -0.03], "900 K": [-0.65, -0.47, -0.29, -0.1]}, "conductivity_mass_in_electron_masses": {"300 K": [5.1, 5.1, 5.2, 5.9], "600 K": [8.4, 8.4, 8.4, 9.0], "900 K": [12, 12, 12, 13]}, "seebeck_mass_in_electron_masses": {"300 K": [7.2, 7.2, 7.3, 7.7], "600 K": [7.0, 7.0, 7.0, 6.9], "900 K": [6.3, 6.3, 6.3, 6.2]}, "highest_power_factor_over_relaxation_time_1e10_W_per_m_K2_s": {"300 K": 15, "600 K": 18, "900 K": 17}, "doping_at_that_power_factor_per_cm3": {"300 K": 1e+21, "600 K": 1e+21, "900 K": 1e+21}, "seebeck_coefficient_at_that_power_factor_microvolt_per_K": {"300 K": 175, "600 K": 243, "900 K": 279}, "gap_of_these_bands_eV": 4.1}, "structure": {"cell": {"a": 5.521, "b": 5.712, "c": 9.638, "beta": 124.82}, "sites": [["Ca", "4e", 0.2336, 0.0548, 0.7485], ["In", "2a", 0, 0, 0], ["Sb", "2d", 0.5, 0, 0.5], ["O", "4e", 0.1559, 0.1899, 0.4479], ["O", "4e", 0.2557, 0.7121, 0.4407], ["O", "4e", 0.3677, 0.0422, 0.2613]], "relaxed_in": "r²SCAN", "starting_structure": "a calculated one from the Open Quantum Materials Database"}, "ground_state": {"method": "r²SCAN", "program": "dft", "energy_above_hull_meV_per_atom": 0, "magnetic_order": "none"}, "notes_on_the_results": {"notes": ["The holes are so heavy that they may hop rather than move in bands, which the calculation assumes.", "HSE06's levels were calculated at every k-point. A rough fit to them, from r²SCAN's bands, served only to choose the first of those k-points.", "The bands have a gap of 4.10 eV, against a gap of 3.17 eV in r²SCAN with spin–orbit coupling.", "Within 0.3 eV of their top, the valence bands have maxima at the zone-boundary point k = (0.5, 0.5, −0.5) (one valley, shared by 2 bands), at Γ (one valley, 0.08 eV lower), at the zone-boundary point k = (0.5, 0.5, −0.5) (one valley, shared by 2 bands, 0.14 eV lower), at Γ (one valley, 0.15 eV lower) and further off at other points. Here k is in the reciprocal axes of the conventional cell. Valleys with a barrier of under 15 meV between them count as one. Where two bands cross, the interpolation can make the crossing look like a valley.", "The sums count the calculated bands' states within 1.2 eV of the band edges, with BoltzTraP2's limit on the Fermi function's argument (fd._FD_XMAX) set to 60. For the second set, our script finds the mean squared velocity at each energy in bins of 0.005 meV, on up to eight randomly shifted k-meshes.", "BoltzTraP2 interpolated the bands from 175 k-points that symmetry leaves distinct, and misses further points near the edges by about 3 meV. As a check, the sums were repeated with those further points in the interpolation, with other random shifts. That changes the given tables of Seebeck coefficients and conductivities by 2% or less, with a coefficient's size taken as at least 86 μV/K and at most 500.", "The highest power factor is sought among the dopings of 10¹⁷ to 10²¹ per cm³ that give the coefficient the carriers' own sign, and leave the Fermi level within 0.5 eV of the gap. At 300, 600 and 900 K it is still rising at one of those limits."]}, "run_times": {"this_property": ["r²SCAN+SOC single point with band energies, 5 runs (20 atoms, 36 k-points): from 34 s (bands at 8 k-points) to 88 s (bands at 89 k-points) on 16 vCPUs (Intel Xeon), summing to 4.7 min.", "Gaussian-process model of a hybrid's correction to the bands, 4 runs: 1 s each on 4 vCPUs (AMD EPYC), summing to 4 s.", "HSE06+SOC single point with band energies, 4 runs (20 atoms, 18 k-points, light settings): from 99 s (bands at 9 k-points) to 3.7 min (bands at 12 k-points) on 16 vCPUs (Intel Xeon), summing to 9.9 min.", "HSE06+SOC single point with band energies, 4 runs (20 atoms, 18 k-points, light settings): from 6.7 min (bands at 8 k-points) to 37 min (bands at 69 k-points) on 16 vCPUs (Intel Xeon), summing to 1.7 h.", "BoltzTraP2, band interpolation and Boltzmann transport, 2 runs (20 atoms, 19 bands): 41 s (215 irreducible k-points) and 43 s (175 irreducible k-points) on 4 vCPUs (Intel Xeon).", "BoltzTraP2, band interpolation and search for valleys (20 atoms, 19 bands, 175 irreducible k-points): 4 s on 4 vCPUs (Intel Xeon).", "Together these used 31 vCPU-hours."]}}